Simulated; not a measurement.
{"material": "amorphous SiO₂/largely crystalline HfO₂ with an oxide layer of Nd", "family": "dipole layers between amorphous silica and largely crystalline hafnia", "design": {"dopant": "Nd", "codopant": null, "share": 50}, "added_cations_1e14_per_cm2": {"Nd": 7.26}, "method": "Learned potentials made this structure. NEP89 quenched the two films, and PET-MAD relaxed them, and then, with every mass set to 25 u, melted the middle of the stack at 5000 K, held it at 3200 K for 4.5 ps, cooled it to 1400 K in 9 ps and then to 100 K, and relaxed it. r²SCAN in our DFT code at 500 eV (PAW, Γ point, dipole correction) then relaxed it for up to 12 steps, towards 0.12 eV/Å. Atoms tagged 0 stayed where the potentials put them, and those tagged 2 moved as one body. The undoped stacks' and crystalline oxides' values were calculated beforehand in our DFT code, with the same PAW files. A threshold shift is the vacuum step of a blank, which is the same stack with a layer of HfO₂, less this stack's. The learned potential is poor for open 4f shells, so it melted La in place of Nd, and only the DFT relaxation tells the two apart. There Nd is trivalent, with its 4f electrons held in the core, so their levels are left out of the gap.", "check_against_measurements": "This method missed its check: for six elements, differences between mean shifts were 0.32 V off, where 0.25 was allowed and predicting no change gives 0.44. That supports a large change's direction, and not its size. The other quantities are unchecked. No measured shift was compared for Nd.", "limits": "There is no silicon channel, gate metal or fixed charge, and the layer was put at the interface by hand. The potentials have no explicit long-range electrostatics. PET-MAD's energies favour large dipoles more than r²SCAN's do, so it probably exaggerates differences between layers. The slab's free faces can set its gap. The melt's height is fixed by an assumed volume for each oxide, which the added thickness mostly repeats.", "note": "This is one small glass. Its step scatters from glass to glass by 0.6 to 1.2 V, depending on the layer, so only the mean of many is a prediction. A state's shares are as our DFT code divides it among the atoms, and another division would give other shares.", "caution": "Some of these results are doubtful; see the notes after them.", "zero_of_the_shifts": "The blank only adds HfO₂ to HfO₂, which should shift nothing, yet its vacuum step lies 0.26 ± 0.05 V from that of the stack with no layer, for an unknown cause. So the zero of these shifts is unsure by about that much, and those from the blank were mostly more negative than the measured ones.", "threshold_shift_of_all_cells_V": {"mean": -0.508, "standard_error": 0.069, "cells": 127, "mean_from_the_stack_with_no_layer": -0.242}, "r2SCAN": {"vacuum_step_hafnia_less_silica_eV": 0.938, "slab_gap_eV": 3.367, "highest_filled_state_shares": {"O": 0.94, "Si": 0.0, "Hf": 0.05, "Nd": 0.0}, "lowest_empty_state_shares": {"O": 0.61, "Si": 0.15, "Hf": 0.03, "Nd": 0.21}, "threshold_shift_V": -1.392, "largest_force_left_eV_per_angstrom": 0.254, "dopants": {"Nd": {"effective_coordination_number": 5.16, "oxygen_bond_angstrom": 2.349, "share_of_its_oxygens_on_Si": 0.47, "share_of_its_oxygens_on_Hf": 0.6}}, "Si_O_Si_bridges": 40, "oxygens_on_one_Si": 16, "O_O_bonds": 0}, "structure_from_the_learned_potentials": {"cell_angstrom": [10.5, 10.5, 30.0], "elements": "O O Si Si Si O O O Si O O Si O O Si O Si O Si Si O O O O O Si O Si O O O O Si O Si Si O O Si O O O O Si O O O O O O Si O O Si O O O O O O Si O Si O Si Si O O O Si Si O O O O O O O Hf O O Hf O Hf O Hf Hf O Hf O Hf Hf O O Hf O O O Hf O O O O O O Hf O O Hf O O Hf O O Hf O Hf O Hf O Hf Hf Hf O Hf O Hf O O O Hf O O O O O O O O O Hf O O Hf O O O Nd Nd O O O O Nd Nd O Nd Nd Nd Nd O O O O", "tags": "11100011100110011011101000011110000000100010011110101111001111101011100022111121112122111221121122212221122111211111211112212211121212112211111211111111111111111111", "positions_angstrom": [[3.265, 8.914, 18.079], [8.943, 10.392, 11.364], [1.431, 6.976, 11.245], [5.177, 0.056, 7.114], [10.236, 8.836, 7.5], [8.065, 0.122, 8.813], [1.303, 2.899, 10.048], [1.772, 0.514, 10.879], [5.054, 2.237, 11.527], [1.141, 4.42, 7.893], [4.697, 5.555, 5.933], [2.452, 3.6, 10.969], [5.447, 2.404, 13.068], [2.021, 5.082, 5.528], [1.091, 3.98, 6.327], [1.462, 8.565, 11.038], [3.865, 8.387, 19.438], [6.965, 6.523, 7.076], [9.33, 10.413, 9.787], [6.138, 4.67, 9.841], [1.154, 6.333, 9.726], [5.476, 10.496, 8.677], [7.671, 4.424, 10.169], [4.266, 1.364, 6.715], [8.49, 2.088, 7.084], [3.159, 6.142, 6.059], [2.283, 10.496, 5.743], [5.378, 9.974, 10.188], [1.622, 3.938, 12.305], [10.197, 1.232, 9.422], [5.801, 6.178, 10.521], [9.384, 10.019, 6.704], [2.674, 8.983, 6.257], [4.204, 9.258, 6.834], [2.622, 1.268, 6.727], [8.585, 3.684, 6.74], [8.774, 4.814, 7.921], [2.877, 6.382, 7.646], [1.281, 1.353, 9.594], [6.706, 0.15, 6.507], [2.934, 7.616, 5.375], [1.292, 8.655, 7.088], [9.17, 2.417, 12.236], [8.154, 0.487, 7.235], [1.854, 2.555, 6.148], [8.114, 7.006, 9.432], [3.015, 4.66, 9.842], [10.485, 8.506, 17.299], [5.403, 3.479, 10.608], [9.471, 7.399, 7.307], [6.133, 1.427, 14.234], [7.084, 4.106, 6.149], [6.717, 5.828, 14.111], [8.952, 0.908, 12.712], [6.409, 8.758, 10.554], [9.105, 5.041, 13.498], [10.009, 3.853, 5.894], [5.543, 4.683, 8.297], [3.914, 9.41, 10.589], [0.19, 6.443, 12.099], [7.046, 7.262, 10.612], [8.547, 7.53, 14.568], [2.541, 9.674, 11.431], [2.164, 1.002, 8.287], [8.143, 6.349, 13.51], [2.068, 5.464, 8.709], [7.575, 0.822, 13.672], [5.648, 0.806, 11.079], [7.76, 7.028, 12.044], [8.352, 6.4, 7.939], [6.032, 5.204, 6.823], [10.206, 9.215, 9.08], [9.409, 3.321, 22.98], [1.903, 10.181, 22.362], [5.148, 3.852, 19.865], [2.49, 5.024, 20.76], [5.339, 7.813, 15.347], [10.336, 5.111, 21.015], [3.346, 8.582, 22.81], [7.894, 8.764, 17.108], [7.474, 6.825, 22.164], [8.957, 8.422, 18.975], [9.987, 8.665, 24.625], [5.949, 3.762, 21.855], [1.934, 1.586, 24.286], [3.114, 1.545, 22.624], [2.273, 1.774, 17.468], [5.079, 5.745, 21.776], [0.883, 6.788, 17.143], [4.163, 3.363, 22.776], [8.72, 1.402, 22.776], [0.573, 0.085, 20.555], [10.037, 6.611, 18.874], [6.844, 4.737, 23.521], [6.04, 10.498, 21.604], [2.075, 6.372, 18.699], [9.8, 7.015, 22.739], [7.246, 7.728, 24.552], [5.971, 6.601, 23.6], [2.771, 2.861, 15.522], [9.914, 10.156, 22.485], [1.538, 3.537, 22.487], [2.014, 8.633, 24.44], [6.84, 2.002, 22.276], [5.166, 9.222, 19.993], [0.66, 6.908, 24.2], [1.757, 6.797, 22.502], [9.433, 10.36, 18.905], [6.227, 7.453, 20.633], [4.67, 1.415, 20.876], [1.926, 5.012, 24.51], [0.995, 3.42, 20.41], [7.172, 2.888, 18.241], [5.071, 0.371, 14.742], [4.511, 3.773, 15.516], [1.891, 1.676, 20.979], [8.753, 5.225, 22.741], [2.29, 3.452, 18.706], [8.727, 1.698, 18.865], [4.18, 1.38, 17.671], [0.999, 6.729, 20.486], [3.057, 5.158, 22.801], [0.546, 3.37, 24.181], [0.161, 8.569, 20.341], [8.416, 8.524, 23.146], [9.929, 1.404, 24.468], [7.143, 7.292, 16.034], [7.696, 4.412, 21.093], [3.89, 5.106, 14.24], [7.413, 10.318, 23.144], [3.689, 5.04, 19.027], [9.95, 5.195, 24.521], [1.703, 0.476, 15.862], [5.43, 8.373, 22.363], [9.692, 1.622, 20.872], [10.036, 3.269, 18.955], [3.975, 6.748, 23.862], [4.341, 0.006, 23.048], [9.186, 1.741, 16.794], [7.694, 8.953, 20.872], [5.483, 1.986, 19.092], [6.986, 0.881, 19.812], [4.622, 6.898, 19.283], [0.721, 10.254, 24.074], [3.429, 2.381, 11.479], [0.119, 5.26, 16.095], [7.401, 7.052, 19.096], [4.808, 6.846, 13.232], [8.552, 3.748, 15.682], [6.33, 2.674, 15.313], [2.77, 6.606, 12.088], [2.876, 8.205, 20.744], [10.171, 0.489, 13.709], [8.368, 4.954, 19.019], [9.658, 4.335, 11.175], [4.417, 4.662, 17.199], [3.595, 9.308, 15.91], [1.364, 5.605, 14.078], [9.716, 10.165, 16.04], [1.891, 1.41, 13.753], [2.824, 9.888, 12.994], [2.049, 7.314, 15.561], [1.33, 0.678, 18.741], [7.614, 5.498, 16.719]]}, "structure_after_r2SCAN": {"cell_angstrom": [10.5, 10.5, 30.0], "elements": "O O Si Si Si O O O Si O O Si O O Si O Si O Si Si O O O O O Si O Si O O O O Si O Si Si O O Si O O O O Si O O O O O O Si O O Si O O O O O O Si O Si O Si Si O O O Si Si O O O O O O O Hf O O Hf O Hf O Hf Hf O Hf O Hf Hf O O Hf O O O Hf O O O O O O Hf O O Hf O O Hf O O Hf O Hf O Hf O Hf Hf Hf O Hf O Hf O O O Hf O O O O O O O O O Hf O O Hf O O O Nd Nd O O O O Nd Nd O Nd Nd Nd Nd O O O O", "tags": "11100011100110011011101000011110000000100010011110101111001111101011100022111121112122111221121122212221122111211111211112212211121212112211111211111111111111111111", "positions_angstrom": [[3.632, 9.234, 17.696], [8.962, 10.376, 11.315], [1.343, 7.06, 11.16], [5.177, 0.056, 7.114], [10.236, 8.836, 7.5], [8.065, 0.122, 8.813], [1.374, 2.922, 9.974], [1.814, 0.584, 10.892], [5.088, 2.164, 11.45], [1.141, 4.42, 7.893], [4.697, 5.555, 5.933], [2.466, 3.636, 10.945], [5.707, 2.451, 12.889], [2.021, 5.082, 5.528], [1.091, 3.98, 6.327], [1.252, 8.667, 11.082], [4.298, 8.635, 18.983], [6.965, 6.523, 7.076], [9.346, 10.42, 9.761], [6.138, 4.557, 9.824], [1.135, 6.406, 9.637], [5.476, 10.496, 8.677], [7.666, 4.383, 10.195], [4.266, 1.364, 6.715], [8.49, 2.088, 7.084], [3.159, 6.142, 6.059], [2.283, 10.496, 5.743], [5.226, 9.871, 10.136], [1.554, 3.931, 12.224], [10.215, 1.237, 9.387], [5.697, 6.037, 10.472], [9.384, 10.019, 6.704], [2.674, 8.983, 6.257], [4.204, 9.258, 6.834], [2.622, 1.268, 6.727], [8.585, 3.684, 6.74], [8.774, 4.814, 7.921], [2.877, 6.382, 7.646], [1.29, 1.374, 9.59], [6.706, 0.15, 6.507], [2.934, 7.616, 5.375], [1.292, 8.655, 7.088], [9.574, 2.339, 12.2], [8.154, 0.487, 7.235], [1.854, 2.555, 6.148], [8.041, 6.974, 9.435], [3.028, 4.713, 9.846], [10.951, 8.673, 16.921], [5.449, 3.202, 10.318], [9.471, 7.399, 7.307], [6.359, 1.436, 14.077], [7.084, 4.106, 6.149], [6.394, 5.456, 13.92], [9.179, 0.861, 12.64], [6.22, 8.631, 10.485], [8.866, 4.932, 13.34], [10.009, 3.853, 5.894], [5.543, 4.683, 8.297], [3.721, 9.318, 10.361], [0.161, 6.387, 12.005], [6.901, 7.154, 10.576], [8.241, 7.34, 14.488], [2.48, 9.654, 11.381], [2.164, 1.002, 8.287], [7.813, 6.157, 13.49], [2.068, 5.464, 8.709], [7.819, 0.859, 13.569], [5.439, 0.629, 11.132], [7.462, 6.98, 12.073], [8.352, 6.4, 7.939], [6.032, 5.204, 6.823], [10.206, 9.215, 9.08], [9.868, 3.55, 22.513], [2.362, 10.41, 21.894], [5.586, 4.106, 19.36], [2.944, 5.256, 20.29], [5.487, 7.872, 15.257], [10.783, 5.326, 20.595], [3.805, 8.81, 22.343], [8.301, 9.063, 16.772], [7.926, 7.059, 21.684], [9.362, 8.662, 18.628], [10.446, 8.894, 24.158], [6.396, 3.981, 21.391], [2.393, 1.815, 23.819], [3.574, 1.774, 22.156], [2.731, 2.024, 17.029], [5.546, 5.994, 21.288], [1.194, 6.914, 16.77], [4.622, 3.592, 22.309], [9.179, 1.631, 22.309], [1.059, 0.308, 20.116], [10.399, 6.826, 18.502], [7.303, 4.966, 23.054], [6.482, 10.743, 21.158], [2.475, 6.596, 18.25], [10.259, 7.244, 22.272], [7.705, 7.957, 24.084], [6.43, 6.83, 23.133], [3.152, 2.954, 15.074], [10.373, 10.385, 22.018], [1.997, 3.766, 22.02], [2.474, 8.862, 23.973], [7.3, 2.236, 21.826], [5.624, 9.44, 19.532], [1.119, 7.136, 23.733], [2.216, 7.026, 22.034], [9.871, 10.568, 18.493], [6.625, 7.649, 20.174], [5.156, 1.694, 20.43], [2.385, 5.241, 24.042], [1.42, 3.63, 19.956], [7.679, 3.136, 17.807], [5.307, 0.337, 14.471], [4.883, 4.024, 14.959], [2.383, 1.909, 20.518], [9.212, 5.454, 22.274], [2.683, 3.705, 18.232], [9.207, 1.927, 18.48], [4.606, 1.615, 17.314], [1.44, 6.945, 20.06], [3.516, 5.387, 22.334], [1.005, 3.598, 23.714], [0.642, 8.798, 19.905], [8.875, 8.753, 22.679], [10.388, 1.633, 24.001], [7.221, 7.473, 16.228], [8.128, 4.642, 20.63], [3.803, 5.136, 13.724], [7.872, 10.547, 22.677], [4.092, 5.253, 18.524], [10.409, 5.424, 24.054], [1.994, 0.625, 15.556], [5.889, 8.602, 21.896], [10.197, 1.876, 20.432], [10.432, 3.564, 18.529], [4.434, 6.977, 23.394], [4.8, 0.234, 22.581], [9.625, 1.935, 16.433], [8.169, 9.12, 20.374], [5.959, 2.229, 18.635], [7.448, 1.1, 19.37], [5.033, 7.143, 18.758], [1.18, 10.483, 23.607], [3.488, 2.5, 11.553], [0.316, 5.393, 15.786], [7.712, 7.301, 18.506], [4.766, 6.996, 13.19], [8.666, 3.786, 15.532], [6.566, 2.674, 15.133], [2.737, 6.806, 11.925], [3.348, 8.422, 20.303], [10.41, 0.314, 13.534], [8.802, 5.186, 18.617], [9.653, 4.327, 11.241], [4.706, 4.903, 16.643], [3.707, 9.413, 15.507], [1.518, 5.651, 13.852], [10.077, 10.339, 15.815], [1.981, 1.523, 13.502], [2.942, 9.906, 12.893], [2.381, 7.391, 15.144], [1.671, 1.032, 18.312], [7.78, 5.585, 16.506]]}, "notes_on_the_results": {"known_limit": "Where our DFT code holds a lanthanide's 4f shell in the core, it uses pslibrary's PAW files with an added f projector. That projector was set by agreement with VASP, so a repeat in VASP isn't wholly independent. "}, "run_times": ["melt and quench of 2 cells with the learned potential PET-MAD, 64 runs (164 atoms): 2,869 to 5,592 s each on 4 vCPUs (AMD EPYC, Intel Xeon).", "r²SCAN relaxation in our DFT code, 127 runs (164 atoms): 146 to 1,504 s each on 16 vCPUs (AMD EPYC, Intel Xeon).", "HSE06 single point in our DFT code, 4 runs (164 atoms): 504 to 680 s each on 16 vCPUs (AMD EPYC, Intel Xeon)."]}